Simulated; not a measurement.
{"formula": "RbAc2I7", "space_group": "Cmmm", "property": "relaxed structure and formation energy", "method": {"name": "r²SCAN+rVV10", "program": "our DFT code", "known_error": "On compounds with a large volume per atom in our tests, it missed measured formation enthalpies by 0.06 eV per atom and volumes by 1.7% on average."}, "notes": ["The values with spin–orbit coupling rest on a further run, with no atom moved. All the others leave it out. In our tests on six compounds, our DFT code and VASP differed by 0.01 eV per atom on average in the coupling's effect on the formation energy.", "The hull is built from a list of measured and predicted phases of these elements, in the same method. Most of those were relaxed by a learned potential and then loosely by DFT, which in a few left the potential's cell as it was.", "A label such as I1 counts that element's sites, in the structure's order.", "The formation energy is relative to bcc Rb, fcc Ac and solid I₂.", "Our list of phases has no other structure of this formula, so none was compared.", "Actinium has no stable isotope, so this crystal is radioactive.", "The gap of a halide in r²SCAN+rVV10 is typically 25 to 35% too narrow, by our tests.", "With spin–orbit coupling a gap in r²SCAN+rVV10 is usually too narrow, so it needn't be nearer the real one than the gap without."], "values": {"formation_energy_eV_per_atom": -1.702, "energy_above_hull_meV_per_atom": 131, "cohesive_energy_eV_per_atom": 3.57, "band_gap_eV": 3.09, "gap_is_direct": false, "least_direct_gap_eV": 3.3, "density_g_per_cm3": 4.42, "volume_Å3_per_atom": 53.61, "magnetic_order": "none", "formation_energy_with_spin_orbit_eV_per_atom": -1.683, "band_gap_with_spin_orbit_eV": 2.86, "least_direct_gap_with_spin_orbit_eV": 3.1, "dimensions_of_bonding": 3, "is_polar": false, "nearest_neighbours_Å": {"Ac–I": 3.23, "Rb–I": 4.32}, "neighbours": {"Rb": "10 I (8 at 4.32 and 2 at 4.43 Å)", "Ac": "7 I at 3.23 to 3.38 Å [AcI₇ pentagonal bipyramid]", "I1": "2 Ac at 3.26 Å (180° apart)", "I2": "2 Ac at 3.23 Å (164° apart) and 1 Rb at 4.43 Å", "I3": "2 Ac at 3.34 and 3.38 Å (107° apart) and 2 Rb at 4.32 Å"}, "lowest_mixture_of_other_formulas": [{"formula": "AcI3", "space_group": "P6_3/m", "share_of_atoms": 0.6, "formation_energy_eV_per_atom": -1.845, "structure_is_by_analogy": true}, {"formula": "Rb2AcI5", "space_group": "Pnma", "share_of_atoms": 0.4, "formation_energy_eV_per_atom": -1.816, "structure_is_by_analogy": true}], "energy_above_that_mixture_meV_per_atom": 131}, "structure": {"cell": {"a": 10.284, "b": 16.276, "c": 6.406}, "sites": [["Rb", "2a", 0, 0, 0], ["Ac", "4j", 0, 0.2998, 0.5], ["I", "2c", 0.5, 0, 0.5], ["I", "4i", 0, 0.2721, 0], ["I", "8q", 0.1888, 0.1328, 0.5]], "relaxed_in": "r²SCAN+rVV10", "before_relaxation": {"source": "a guess, made by putting other elements into a known structure and scaling its cell", "space_group": "Cmmm", "cell": {"a": 10.44, "b": 16.736, "c": 6.527}, "sites": [["Rb", "2a", 0, 0, 0], ["Ac", "4j", 0, 0.3019, 0.5], ["I", "2c", 0.5, 0, 0.5], ["I", "4i", 0, 0.2922, 0], ["I", "8q", 0.1879, 0.1377, 0.5]]}}, "notes_on_the_results": {"notes": ["DFT reaches this structure both by itself and after a learned potential has taken the relaxation's first steps. No distortion of lower symmetry was looked for, except any that an order of spins or orbitals brings, so the crystal may be unstable against one.", "Through its 7 I, Ac shares edges with 2 Ac, and corners with 3 Ac. That count leaves out Rb.", "No moments survive from a start with parallel spins.", "The band gap is indirect, from Γ to a point near k = (0, 1, 0.08). The least direct gap lies at a point near k = (0, 0.76, 0.08). Here k is in the reciprocal axes of the conventional cell."]}, "run_times": {"relaxation_and_ground_state": ["The learned potential PET-MAD, first guess at the structure, which DFT may not use (10 atoms): 11 s on 4 vCPUs (AMD EPYC).", "Our DFT code, r²SCAN+rVV10 single point, 3 runs (10 atoms): from 58 s (12 k-points) to 2.0 min (24 k-points, spin-polarised) on 4 vCPUs (Intel Xeon), summing to 4.7 min.", "Our DFT code, r²SCAN+rVV10 relaxation, 2 runs (10 atoms): 58 s (72 k-points, 2 steps) and 59 s (24 k-points, 10 steps) on 16 vCPUs.", "Our DFT code, r²SCAN+rVV10 relaxation, 2 runs (10 atoms, 12 k-points): 1.9 min (4 steps) and 3.0 min (6 steps) on 4 vCPUs (Intel Xeon).", "Our DFT code, r²SCAN+rVV10 single point with band energies (10 atoms, 24 k-points, bands at 35 k-points): 20 s on 16 vCPUs (Intel Xeon).", "Our DFT code, r²SCAN+rVV10 single point with band energies, 3 runs (10 atoms, 24 k-points): from 48 s (bands at 9 k-points) to 70 s (bands at 17 k-points) on 4 vCPUs (Intel Xeon), summing to 2.8 min.", "Our DFT code, r²SCAN+rVV10+SOC single point with band energies, 2 runs (10 atoms, 12 k-points): 1.7 min (bands at 13 k-points) and 14 min (with a search for the band edges over many further k-points) on 16 vCPUs (Intel Xeon).", "Together these used 5.5 vCPU-hours."]}}